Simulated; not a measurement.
{"formula": "La5AcN6", "space_group": "C2/m", "property": "relaxed structure and formation energy", "method": {"name": "r²SCAN", "program": "dft", "known_error": "On compounds other than oxides and halides in our tests, it missed measured formation enthalpies by 0.06 eV per atom and volumes by 1.6% on average."}, "notes": ["A learned potential took the relaxation's first steps, and DFT finished it. No distortion of lower symmetry was looked for, except any that an order of spins or orbitals brings, so the crystal may be unstable against one.", "The hull is built from a list of measured and predicted phases of these elements, in the same method. Most of those were relaxed by a learned potential and then loosely by DFT, which in a few left the potential's cell as it was.", "A label such as La1 counts that element's sites, in the structure's order.", "The formation energy is relative to double hcp La, fcc Ac and N₂ molecules.", "Our list of phases has no other structure of this formula, so none was compared.", "Actinium has no stable isotope, so this crystal is radioactive.", "With spin–orbit coupling a gap in r²SCAN is usually too narrow, so it needn't be nearer the real one than the gap without."], "caution": "Some of these results are doubtful; see the notes after them.", "structure": {"cell": {"a": 6.546, "b": 11.34, "c": 6.542, "beta": 109.46}, "sites": [["La", "2a", 0, 0, 0], ["La", "4g", 0, 0.331, 0], ["La", "4h", 0, 0.1661, 0.5], ["Ac", "2d", 0, 0.5, 0.5], ["N", "4i", 0.242, 0, 0.7519], ["N", "8j", 0.2448, 0.1706, 0.2469]], "relaxed_in": "r²SCAN", "before_relaxation": {"source": "a calculated one from the Alexandria database", "space_group": "C2/m", "cell": {"a": 6.548, "b": 11.347, "c": 6.544, "beta": 109.44}, "sites": [["La", "2a", 0, 0, 0], ["La", "4g", 0, 0.3306, 0], ["La", "4h", 0, 0.1657, 0.5], ["Ac", "2d", 0, 0.5, 0.5], ["N", "4i", 0.2404, 0, 0.7496], ["N", "8j", 0.2445, 0.1706, 0.2456]]}}, "values": {"formation_energy_eV_per_atom": -1.474, "energy_above_hull_meV_per_atom": 17, "cohesive_energy_eV_per_atom": 5.8, "band_gap_eV": 0.15, "gap_is_direct": true, "least_direct_gap_eV": 0.15, "density_g_per_cm3": 7.29, "volume_Å3_per_atom": 19.08, "magnetic_order": "none", "formation_energy_with_spin_orbit_eV_per_atom": -1.475, "band_gap_with_spin_orbit_eV": 0.0, "states_at_fermi_level_with_spin_orbit_per_eV_per_atom": 0.012, "dimensions_of_bonding": 3, "is_polar": false, "nearest_neighbours_Å": {"La–N": 2.6, "Ac–N": 2.72}, "neighbours": {"La1": "6 N (2 at 2.62 and 4 at 2.68 Å), 10 La (2 at 3.75, 4 at 3.77 and 4 at 3.79 Å) and 2 Ac at 3.78 Å [LaN₆ octahedron]", "La2": "6 N (2 at 2.60, 2 at 2.68 and 2 at 2.71 Å), 10 La at 3.75 to 3.83 Å and 2 Ac at 3.79 Å [LaN₆ octahedron]", "La3": "6 N (2 at 2.65, 2 at 2.66 and 2 at 2.67 Å), 9 La (5 at 3.77, 2 at 3.78 and 2 at 3.79 Å) and 3 Ac (2 at 3.78 and 1 at 3.79 Å) [LaN₆ octahedron]", "Ac": "6 N (2 at 2.72 and 4 at 2.73 Å) and 12 La (6 at 3.78 and 6 at 3.79 Å) [AcN₆ octahedron]", "N1": "5 La (1 at 2.62, 2 at 2.65 and 2 at 2.71 Å) and 1 Ac at 2.72 Å", "N2": "5 La at 2.60 to 2.68 Å and 1 Ac at 2.73 Å"}, "lowest_mixture_of_other_formulas": [{"formula": "LaN", "space_group": "I4mm", "share_of_atoms": 0.833, "formation_energy_eV_per_atom": -1.531, "structure_is_from": "our own calculations"}, {"formula": "AcN", "space_group": "P6_3mc", "share_of_atoms": 0.167, "formation_energy_eV_per_atom": -1.291, "structure_is_from": "the Materials Project"}], "energy_above_that_mixture_meV_per_atom": 17}, "notes_on_the_results": {"notes": ["The values with spin–orbit coupling rest on a further run, with no atom moved. All the others leave it out. The states at the Fermi level that it has with the coupling are averaged over about 0.1 eV, and the mesh of k-points doesn't resolve so few.", "With a gap as narrow as this crystal's, r²SCAN can put the wrong valley lowest, as it does in Ge.", "Through their 6 N, La1 and La2 each share edges with 10 La and 2 Ac, and corners with 4 La (La–N–La 178°) and 2 Ac. Through its 6 N, La3 shares edges with 9 La and 3 Ac, and corners with 6 La (La–N–La 178°). Through its 6 N, Ac shares edges with 12 La, and corners with 6 La.", "The LaN in the mixture lies 12 meV per atom below a measured form, which is in space group Fm-3m (COD 1537959).", "The relaxed crystal is itself among the listed phases, one from Alexandria.", "No moments survive from a start with parallel spins.", "The band gap is direct, at the zone-boundary point k = (0, 1, 0). Here k is in the reciprocal axes of the conventional cell.", "With spin–orbit coupling any gap is at most 0.04 eV.", "In r²SCAN, a gap as narrow as this crystal's is often half the real one, or less."]}, "run_times": {"relaxation_and_ground_state": ["The learned potential PET-MAD, first guess at the structure, which DFT may not use (12 atoms): 17 s on 4 vCPUs (AMD EPYC).", "r²SCAN single point, 6 runs (12 atoms): from 7 s (60 k-points, light settings) to 29 s (60 k-points, spin-polarised, light settings) on 4 vCPUs, summing to 1.9 min.", "r²SCAN relaxation (12 atoms, 192 k-points, 6 steps): 59 s on 16 vCPUs (Intel Xeon).", "r²SCAN single point with band energies (12 atoms, 108 k-points, bands at 150 k-points): 26 s on 16 vCPUs (Intel Xeon).", "r²SCAN single point with band energies (12 atoms, 108 k-points, bands at 30 k-points): 13 s on 4 vCPUs (AMD EPYC).", "r²SCAN+SOC single point with band energies (12 atoms, 60 k-points, bands at 10 k-points): 45 s on 16 vCPUs (Intel Xeon).", "r²SCAN+SOC single point with density of states (12 atoms, 100 k-points, 800-point k-mesh for the density of states): 4.6 min on 16 vCPUs (Intel Xeon).", "Together these used 2.0 vCPU-hours."]}}